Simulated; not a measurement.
{"series": "on hydroxylated monoclinic HfO₂(-111), with 2.3 terminal OH and 2.3 bridging OH per nm²: NbL₅ binds at O–H and loses L as HL", "what_changes": "the ligand L", "about": "These values are gathered from the members' own records, and the series may have further members that aren't given here. A pair of members is compared in the methods that have both. The methods disagree on it if two put it in opposite orders, each by more than any stated margin, and it's otherwise too close to tell if one is within that margin. Signs are counted likewise. A percentage is null where the mean size is within the margin. Agreement between methods doesn't show that they're right.", "quantities": [{"quantity": "the largest rise on the whole way from the reactants to the products, any desorption included, in eV", "methods_and_checks": ["Plane-wave PAW DFT on slabs in VASP 6.6.1, with no zero-point terms. A learned potential proposed the structures, r²SCAN+rVV10 converged them, and any other method is a single point on those. This sort of step missed our check against measurements. Against 4 measured apparent activation energies, of silanes with silica's OH and of water with Al–CH₃, with zero-point terms added, r²SCAN+rVV10 was off by 0.27 eV on average (31% of their mean size), and too low in 2. On the same structures the error was 0.26 eV (30%) in HSE06-D3(BJ), 0.28 eV (33%) in rev-vdW-DF2, 0.48 eV (56%) in RPBE. Of 5 differences over 0.3 eV between those cases, r²SCAN+rVV10 had the right sign in 3, and was off by 0.45 eV (55%) on average. One reference was measured in supercritical CO₂, and one is our slope through two measured rates. No barrier of a metal precursor, or on a nitride, was checked. As a rough test of energies, one molecule's ligand exchanges in r²SCAN+rVV10 released this share of a whole cycle's measured heat, which includes the film's condensation: 72% for Al₂O₃. These checks, and any counts of repeated searches, are from calculations in our DFT code, another code. On our DFT code's structures for 81 cases, VASP's barriers and energies differed from that code's by a mean 0.016 eV in r²SCAN+rVV10 (1.4% of their mean size), by 0.009 eV or less in HSE06-D3(BJ) and RPBE (under 1%), and by 0.031 eV in rev-vdW-DF2 (3%). In the 38 quickest of 64 cases that were repeated whole, r²SCAN+rVV10's values differed by a median 0.013 eV (1%). But three of those searches ended with another path or site, and had values up to fourfold, or 1.5 eV, apart. RPBE has no dispersion term, so can put a state that dispersion binds, as it does a large adsorbed molecule, far too high. The methods' agreement is therefore also counted without it."], "members": [{"member": "Cl", "note": "Its own record lists a doubt. Its largest rise ends at a product far above its lowest.", "r²SCAN+rVV10": 1.41, "HSE06-D3(BJ)": 1.44, "rev-vdW-DF2": 1.29, "RPBE": 0.79}, {"member": "F (monomer)", "note": "Its own record lists a doubt.", "r²SCAN+rVV10": 1.4, "HSE06-D3(BJ)": 1.12, "rev-vdW-DF2": 1.14, "RPBE": 0.82}], "agreement": {"margin": 0.03, "all methods but RPBE": {"on_each_member's_sign": {"agree": 2, "disagree": 0}, "on_each_pair's_order": {"agree": 0, "disagree": 0, "too_close_to_tell": 1}}, "all methods": {"on_each_member's_sign": {"agree": 2, "disagree": 0}, "on_each_pair's_order": {"agree": 0, "disagree": 0, "too_close_to_tell": 1}}, "HSE06-D3(BJ) against r²SCAN+rVV10": {"on_each_member's_sign": {"agree": 2, "disagree": 0}, "on_each_pair's_order": {"agree": 0, "disagree": 0, "too_close_to_tell": 1}, "mean_difference": -0.125, "mean_absolute_difference_as_percent_of_the_mean_size": 11.0, "mean_absolute_difference_in_changes_between_members_as_percent_of_their_mean_size": null}, "rev-vdW-DF2 against r²SCAN+rVV10": {"on_each_member's_sign": {"agree": 2, "disagree": 0}, "on_each_pair's_order": {"agree": 0, "disagree": 0, "too_close_to_tell": 1}, "mean_difference": -0.19, "mean_absolute_difference_as_percent_of_the_mean_size": 13.5, "mean_absolute_difference_in_changes_between_members_as_percent_of_their_mean_size": null}, "RPBE against r²SCAN+rVV10": {"on_each_member's_sign": {"agree": 2, "disagree": 0}, "on_each_pair's_order": {"agree": 0, "disagree": 0, "too_close_to_tell": 1}, "mean_difference": -0.6, "mean_absolute_difference_as_percent_of_the_mean_size": 42.7, "mean_absolute_difference_in_changes_between_members_as_percent_of_their_mean_size": null}}}, {"quantity": "the adsorption energy, in eV", "methods_and_checks": ["Plane-wave PAW DFT on slabs in VASP 6.6.1, with no zero-point terms. A learned potential proposed the structures, r²SCAN+rVV10 converged them, and any other method is a single point on those. This sort of step missed our check against measurements. Against 4 measured apparent activation energies, of silanes with silica's OH and of water with Al–CH₃, with zero-point terms added, r²SCAN+rVV10 was off by 0.27 eV on average (31% of their mean size), and too low in 2. On the same structures the error was 0.26 eV (30%) in HSE06-D3(BJ), 0.28 eV (33%) in rev-vdW-DF2, 0.48 eV (56%) in RPBE. Of 5 differences over 0.3 eV between those cases, r²SCAN+rVV10 had the right sign in 3, and was off by 0.45 eV (55%) on average. One reference was measured in supercritical CO₂, and one is our slope through two measured rates. No barrier of a metal precursor, or on a nitride, was checked. As a rough test of energies, one molecule's ligand exchanges in r²SCAN+rVV10 released this share of a whole cycle's measured heat, which includes the film's condensation: 72% for Al₂O₃. These checks, and any counts of repeated searches, are from calculations in our DFT code, another code. On our DFT code's structures for 81 cases, VASP's barriers and energies differed from that code's by a mean 0.016 eV in r²SCAN+rVV10 (1.4% of their mean size), by 0.009 eV or less in HSE06-D3(BJ) and RPBE (under 1%), and by 0.031 eV in rev-vdW-DF2 (3%). In the 38 quickest of 64 cases that were repeated whole, r²SCAN+rVV10's values differed by a median 0.013 eV (1%). But three of those searches ended with another path or site, and had values up to fourfold, or 1.5 eV, apart. RPBE has no dispersion term, so can put a state that dispersion binds, as it does a large adsorbed molecule, far too high. The methods' agreement is therefore also counted without it."], "members": [{"member": "Cl", "note": "Its own record lists a doubt. In its adsorbed state a bond of the surface's own has already changed. Its largest rise ends at a product far above its lowest.", "r²SCAN+rVV10": -3.03, "HSE06-D3(BJ)": -3.33, "rev-vdW-DF2": -2.64, "RPBE": -1.02}, {"member": "F (monomer)", "note": "Its own record lists a doubt.", "r²SCAN+rVV10": -3.67, "HSE06-D3(BJ)": -3.52, "rev-vdW-DF2": -2.98, "RPBE": -1.35}], "agreement": {"margin": 0.03, "all methods but RPBE": {"on_each_member's_sign": {"agree": 2, "disagree": 0}, "on_each_pair's_order": {"agree": 1, "disagree": 0}}, "all methods": {"on_each_member's_sign": {"agree": 2, "disagree": 0}, "on_each_pair's_order": {"agree": 1, "disagree": 0}}, "HSE06-D3(BJ) against r²SCAN+rVV10": {"on_each_member's_sign": {"agree": 2, "disagree": 0}, "on_each_pair's_order": {"agree": 1, "disagree": 0}, "mean_difference": -0.075, "mean_absolute_difference_as_percent_of_the_mean_size": 6.7, "mean_absolute_difference_in_changes_between_members_as_percent_of_their_mean_size": 70.3}, "rev-vdW-DF2 against r²SCAN+rVV10": {"on_each_member's_sign": {"agree": 2, "disagree": 0}, "on_each_pair's_order": {"agree": 1, "disagree": 0}, "mean_difference": 0.54, "mean_absolute_difference_as_percent_of_the_mean_size": 16.1, "mean_absolute_difference_in_changes_between_members_as_percent_of_their_mean_size": 46.9}, "RPBE against r²SCAN+rVV10": {"on_each_member's_sign": {"agree": 2, "disagree": 0}, "on_each_pair's_order": {"agree": 1, "disagree": 0}, "mean_difference": 2.17, "mean_absolute_difference_as_percent_of_the_mean_size": 64.6, "mean_absolute_difference_in_changes_between_members_as_percent_of_their_mean_size": 48.4}}}, {"quantity": "the reaction energy, in eV", "methods_and_checks": ["Plane-wave PAW DFT on slabs in VASP 6.6.1, with no zero-point terms. A learned potential proposed the structures, r²SCAN+rVV10 converged them, and any other method is a single point on those. This sort of step missed our check against measurements. Against 4 measured apparent activation energies, of silanes with silica's OH and of water with Al–CH₃, with zero-point terms added, r²SCAN+rVV10 was off by 0.27 eV on average (31% of their mean size), and too low in 2. On the same structures the error was 0.26 eV (30%) in HSE06-D3(BJ), 0.28 eV (33%) in rev-vdW-DF2, 0.48 eV (56%) in RPBE. Of 5 differences over 0.3 eV between those cases, r²SCAN+rVV10 had the right sign in 3, and was off by 0.45 eV (55%) on average. One reference was measured in supercritical CO₂, and one is our slope through two measured rates. No barrier of a metal precursor, or on a nitride, was checked. As a rough test of energies, one molecule's ligand exchanges in r²SCAN+rVV10 released this share of a whole cycle's measured heat, which includes the film's condensation: 72% for Al₂O₃. These checks, and any counts of repeated searches, are from calculations in our DFT code, another code. On our DFT code's structures for 81 cases, VASP's barriers and energies differed from that code's by a mean 0.016 eV in r²SCAN+rVV10 (1.4% of their mean size), by 0.009 eV or less in HSE06-D3(BJ) and RPBE (under 1%), and by 0.031 eV in rev-vdW-DF2 (3%). In the 38 quickest of 64 cases that were repeated whole, r²SCAN+rVV10's values differed by a median 0.013 eV (1%). But three of those searches ended with another path or site, and had values up to fourfold, or 1.5 eV, apart. RPBE has no dispersion term, so can put a state that dispersion binds, as it does a large adsorbed molecule, far too high. The methods' agreement is therefore also counted without it."], "members": [{"member": "Cl", "note": "Its own record lists a doubt. Its largest rise ends at a product far above its lowest.", "r²SCAN+rVV10": -2.15, "HSE06-D3(BJ)": -2.51, "rev-vdW-DF2": -1.81, "RPBE": -0.52}, {"member": "F (monomer)", "note": "Its own record lists a doubt.", "r²SCAN+rVV10": -2.28, "HSE06-D3(BJ)": -2.39, "rev-vdW-DF2": -1.84, "RPBE": -0.76}], "agreement": {"margin": 0.03, "all methods but RPBE": {"on_each_member's_sign": {"agree": 2, "disagree": 0}, "on_each_pair's_order": {"agree": 0, "disagree": 1}}, "all methods": {"on_each_member's_sign": {"agree": 2, "disagree": 0}, "on_each_pair's_order": {"agree": 0, "disagree": 1}}, "HSE06-D3(BJ) against r²SCAN+rVV10": {"on_each_member's_sign": {"agree": 2, "disagree": 0}, "on_each_pair's_order": {"agree": 0, "disagree": 1}, "mean_difference": -0.235, "mean_absolute_difference_as_percent_of_the_mean_size": 10.6, "mean_absolute_difference_in_changes_between_members_as_percent_of_their_mean_size": 192.3}, "rev-vdW-DF2 against r²SCAN+rVV10": {"on_each_member's_sign": {"agree": 2, "disagree": 0}, "on_each_pair's_order": {"agree": 0, "disagree": 0, "too_close_to_tell": 1}, "mean_difference": 0.39, "mean_absolute_difference_as_percent_of_the_mean_size": 17.6, "mean_absolute_difference_in_changes_between_members_as_percent_of_their_mean_size": 76.9}, "RPBE against r²SCAN+rVV10": {"on_each_member's_sign": {"agree": 2, "disagree": 0}, "on_each_pair's_order": {"agree": 1, "disagree": 0}, "mean_difference": 1.57, "mean_absolute_difference_as_percent_of_the_mean_size": 71.1, "mean_absolute_difference_in_changes_between_members_as_percent_of_their_mean_size": 84.6}}}]}